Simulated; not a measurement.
{"formula": "Bi3ScO6", "space_group": "R-3", "property": "relaxed structure and formation energy", "method": {"name": "r²SCAN", "program": "dft", "known_error": "On oxides and halides in our tests, it missed measured formation enthalpies by 0.07 eV per atom and volumes by 1% on average. Its competing phases and elements may have used any of our builds. Put on one zero, their energies agreed within 0.13 meV per atom in nine of ten, but about one magnetic run in fifty ended in another state."}, "notes": ["A learned potential took the relaxation's first steps, and DFT finished it. No distortion of lower symmetry was looked for, except any that an order of spins or orbitals brings, so the crystal may be unstable against one.", "The values with spin–orbit coupling rest on a further run, with no atom moved. All the others leave it out. In our tests on four compounds of Pb, formation energies lay 0.12 eV per atom below measured enthalpies on average without the coupling, and 0.03 below with it.", "The hull is built from a list of measured and predicted phases of these elements, in the same method. Most of those were relaxed by a learned potential and then loosely by DFT, which in a few left the potential's cell as it was.", "In our tests the cohesive energies of 22 transition metals missed by 0.4 eV per atom on average, and a compound carries its elements' errors in proportion.", "Without spin–orbit coupling, which lowers free atoms of Tl, Pb, Bi and Po, the cohesive energy is too high.", "A label such as Sc1 counts that element's sites, in the structure's order.", "The formation energy is relative to rhombohedral Bi, hcp Sc (ferromagnetic in r²SCAN, unlike the real metal; the moments lower that metal by about 40 meV per Sc atom) and O₂ molecules.", "Our list of phases has no other structure of this formula, so none was compared.", "With spin–orbit coupling a gap in r²SCAN is usually too narrow, so it needn't be nearer the real one than the gap without."], "structure": {"cell": {"a": 10.219, "c": 10.647}, "sites": [["Bi", "18f", 0.0488, 0.2577, 0.2023], ["Sc", "3a", 0, 0, 0], ["Sc", "3b", 0, 0, 0.5], ["O", "18f", 0.0213, 0.1723, 0.8767], ["O", "18f", 0.0533, 0.1965, 0.3928]], "relaxed_in": "r²SCAN", "before_relaxation": {"source": "a calculated one from the Alexandria database", "space_group": "R-3", "cell": {"a": 10.108, "c": 10.999}, "sites": [["Bi", "18f", 0.0452, 0.2618, 0.2039], ["Sc", "3a", 0, 0, 0], ["Sc", "3b", 0, 0, 0.5], ["O", "18f", 0.0234, 0.1767, 0.8797], ["O", "18f", 0.042, 0.1981, 0.3968]]}}, "values": {"formation_energy_eV_per_atom": -1.868, "energy_above_hull_meV_per_atom": 59, "cohesive_energy_eV_per_atom": 4.66, "band_gap_eV": 2.8, "gap_is_direct": false, "least_direct_gap_eV": 2.98, "density_g_per_cm3": 7.95, "volume_Å3_per_atom": 16.05, "magnetic_order": "none", "formation_energy_with_spin_orbit_eV_per_atom": -1.734, "band_gap_with_spin_orbit_eV": 2.56, "least_direct_gap_with_spin_orbit_eV": 2.67, "dimensions_of_bonding": 3, "is_polar": false, "nearest_neighbours_Å": {"Sc–O": 2.12, "Bi–O": 2.13}, "neighbours": {"Bi": "6 O at 2.13 to 2.84 Å", "Sc1": "6 O at 2.12 Å [ScO₆ octahedron, angles 86 to 94°]", "Sc2": "6 O at 2.13 Å [ScO₆ octahedron, angles 86 to 94°]", "O1": "1 Sc at 2.12 Å and 3 Bi (1 at 2.21, 1 at 2.40 and 1 at 2.68 Å)", "O2": "3 Bi (1 at 2.13, 1 at 2.40 and 1 at 2.84 Å) and 1 Sc at 2.13 Å"}, "shortest_distances_of_other_pairs_Å": {"Bi–Sc": 3.24, "Bi–Bi": 3.5}, "lowest_mixture_of_other_formulas": [{"formula": "Bi2O3", "space_group": "P2_1/c", "share_of_atoms": 0.75, "formation_energy_eV_per_atom": -1.284, "structure_is_from": "the Materials Project"}, {"formula": "Sc2O3", "space_group": "Ia-3", "share_of_atoms": 0.25, "formation_energy_eV_per_atom": -3.857, "structure_is_from": "the Materials Project"}], "energy_above_that_mixture_meV_per_atom": 59}, "notes_on_the_results": {"notes": ["Through its 6 O, Bi shares edges with 4 Bi and 2 Sc, and corners with 4 Bi (Bi–O–Bi 108 to 131°) and 2 Sc. Through its 6 O, each Sc shares edges with 6 Bi, and corners with 6 Bi.", "The relaxed crystal is itself among the listed phases, one from Alexandria.", "No moments survive from a start with parallel spins.", "The band gap is indirect, from the zone-boundary point k = (0.5, 0.5, 0) to the zone-boundary point k = (0, 1, 0.5). The least direct gap lies at the zone-boundary point k = (0, 1, 0.5). Here k is in the reciprocal axes of the conventional cell.", "Without spin–orbit coupling, a wide gap in r²SCAN of an oxide of Bi is typically within about 10% of the measured edge of absorption."]}, "run_times": {"relaxation_and_ground_state": ["The learned potential PET-MAD, first guess at the structure, which DFT may not use (20 atoms): 13 s on 4 vCPUs (Intel Xeon).", "r²SCAN single point, 3 runs (20 atoms): from 5 s (3×3×3 k-mesh) to 16 s (128 k-points) on 4 vCPUs (AMD EPYC 9R45), summing to 32 s.", "r²SCAN relaxation (20 atoms, 54 k-points, 7 steps): 39 s on 4 vCPUs (Intel Xeon Platinum 8375C).", "r²SCAN single point with band energies, 2 runs (20 atoms, 54 k-points): 9 s (bands at 11 k-points) and 19 s (bands at 32 k-points) on 4 vCPUs (AMD EPYC).", "r²SCAN+SOC single point with band energies (20 atoms, 3×3×3 k-mesh, bands at 10 k-points): 28 s on 4 vCPUs (Intel Xeon 6975P-C).", "r²SCAN+SOC single point with band energies (20 atoms, 3×3×3 k-mesh, with a search for the band edges over many further k-points): 8 s on 16 vCPUs (AMD EPYC).", "Together these used 11 vCPU-minutes."]}}